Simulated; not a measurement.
{"formula": "LiCrSi2O6", "space_group": "P2_1/c", "property": "band gap and magnetic moments under pressure", "method": {"name": "r²SCAN+U (U = 1 eV on Cr), from cells of slightly less and more volume with the shape and atoms relaxed, at 0 K", "program": "dft", "known_error": "In our tests of r²SCAN on nine mostly stiff crystals without moments, the gap's dE/d ln V was on average 1.0 eV from the measured one and its dE/dP 7 meV per GPa, though a soft crystal's error per GPa can be many times that, and those tests say nothing of a magnet's slopes."}, "notes": ["The remaining notes are on the crystal's structure and ground state.", "In our tests on oxides, the gap in r²SCAN with a U missed measured ones by 0.5 eV on average, and was about as often too wide as too narrow.", "r²SCAN+U can choose the wrong magnetic order, or give one to a crystal that really has none."], "values": {"gap_slope_with_pressure_meV_per_GPa": null, "gap_slope_with_log_volume_eV": null, "least_direct_gap_slope_with_log_volume_eV": null, "log_moment_slope_with_log_volume": null, "hydrostatic_bulk_modulus_GPa": null}, "structure": {"cell": {"a": 9.194, "b": 8.604, "c": 5.235, "beta": 102.49}, "sites": [["Li", "4e", 0.2497, 0.008, 0.0176], ["Cr", "4e", 0.2502, 0.6574, 0.0193], ["Si", "4e", 0.05, 0.159, 0.2723], ["Si", "4e", 0.4484, 0.1598, 0.6954], ["O", "4e", 0.1099, 0.2298, 0.0246], ["O", "4e", 0.1177, 0.5119, 0.8083], ["O", "4e", 0.133, 0.6663, 0.2991], ["O", "4e", 0.368, 0.6651, 0.7376], ["O", "4e", 0.3741, 0.5039, 0.2342], ["O", "4e", 0.394, 0.217, 0.3931]], "relaxed_in": "r²SCAN+U (U = 1 eV on Cr)", "starting_structure": "a calculated one from the Materials Project"}, "ground_state": {"method": "r²SCAN+U", "program": "dft", "energy_above_hull_meV_per_atom": 0, "band_gap_eV": 3.71, "magnetic_order": "antiferromagnetic"}, "notes_on_the_results": {"notes": ["Under pressure the structure rearranges, with atoms moving by up to 0.12 Å, so the numbers that follow may be far off, and don't count as results. With 2% less and more volume (steps of 0.02 in ln V), and the shape and atoms relaxed, in the same magnetic order, the pressure changes by +2.22 and −2.03 GPa, which is a bulk modulus of 106 GPa. Each 1% of volume changes a by 0.22%, b by 0.31% and c by 0.44%, and the angles too. The r²SCAN+U gap changes by +53 meV when squeezed and by −58 meV when stretched, so dE/d ln V is −2.78 eV and dE/dP is 26.2 meV per GPa. The gap stays direct, so the least direct gap has nearly the same slope. The integral of the spin density's size, which is 0.31 μB per atom, changes by −0.23% when squeezed and by +0.22% when stretched, so d ln m/d ln V is 0.11."]}, "run_times": {"this_property": ["r²SCAN+U relaxation in a fixed cell, 7 runs (40 atoms, 112 k-points, spin-polarised): from 1.9 min (5 steps) to 4.7 min (4 steps) on 16 vCPUs, summing to 22 min.", "r²SCAN+U single point with band energies, 3 runs (40 atoms, 112 k-points, bands at 59 k-points, spin-polarised): 50 s to 2.5 min each on 16 vCPUs, summing to 4.5 min.", "Together these used 6.9 vCPU-hours."]}}